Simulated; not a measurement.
{"property": "binding of a point defect to a dislocation", "host": "ZnTe", "host_structure": "zinc-blende", "dislocation": "perfect screw dislocation", "burgers_vector": "1/2⟨110⟩, 4.32 Å long", "line": "⟨110⟩", "form": "another bonding, which relaxed from the start 'glide set, reconstructed with a double period'", "defect": "O in place of Te", "series": ["Substitutes for Te, and its vacancy, at the perfect screw dislocation (glide set) in ZnTe, by defect", "O in place of Te at the dislocations of ZnTe, by dislocation"], "definition": "The defect's energy in the perfect crystal less that at its best place found at the core, each over the same cell without it, so that a positive value means attraction. The defect is defined by the atoms added and removed, and may take any shape. The main value has the Fermi level at the middle of each method's own gap, and on each side the charge that HSE06 makes stable there, among those found. The cores' own bands keep their filling.", "cell": "A periodic cell of 576 atoms, 17.3 Å long along the line, has two straight dislocations of opposite sign. Each lies 21 Å from the nearest other, and the cell was strained to cancel its mean stress, except along the line. They were begun undissociated, and the cell is too small for widely split partials. One dislocation takes the defect.", "method": "Plane-wave PAW DFT in our DFT code, at 0 K, with no vibrations or spin–orbit coupling. Every run has a cutoff of 330 eV (the middle of its fade, and below the program's default for many elements), with our DFT code's larger frozen core for Te, and Gaussian smearing of 0.01 eV. r²SCAN relaxed the structures, at its own lattice. The values in HSE06 and a dielectric-dependent r²SCAN hybrid (12.7% exact exchange, which is 1/ε∞ in r²SCAN) are single points on those. Each supercell's energy follows our DFT code's search for lower electronic states, magnetic ones included. The reference is a perfect supercell of 576 atoms with the same length along the line. Forces are under 0.02 eV/Å, at the k-point (¼, ¼, ¼). Charged cells have Kumagai and Oba's correction, with r²SCAN's static permittivity (a mean of 10.5), and the two cells are aligned by the potential at the atoms farthest from the cores. A charge counts only where our own test finds its carriers bound to the defect, and not spread through the cell or along a core. A carrier that only a hybrid's own relaxation would trap is missed.", "search": "At the core the learned potential PET-MAD made 56 relaxations, from unlike sites and from random leaps. At each charge of the main search another learned potential relaxed 36 starts. DFT relaxed 22 structures: the lowest of those and some sites picked for their strain or bonding, and at other charges its own lowest and some with a bond opened. The perfect crystal was searched likewise, with 11 in DFT.", "known_errors": "This kind of calculation missed its small check against measurements. In Si, r²SCAN binds neutral O 44% and neutral B 90% more strongly than measured, and neutral Au 53% more weakly, though measurements average over sites. A weaker check of sites, mostly against images of nitride alloys, passed with 9 of 10: in eight cases in GaN, AlN and diamond (four from one experiment) r²SCAN puts the solute on the observed side of the core, as its size alone would, and in GaN it picks the dislocation that gathers more Al, but not the one that gathers more Mg. Binding energies in other hosts, and the charge levels, are unchecked. In 15 repeats, a cell with 1.8 times the atoms changed r²SCAN's binding by 0.025 eV (3%) on average, and by up to 0.08 eV (20%) for a charged dopant in GaAs. In 5, a longer line changed it by 0.016 eV (1%) on average. In 29 random cases, two searches from different seeds, one twice as wide and neither with exchanges of atoms, gave main values within 0.05 eV in 25. For a vacancy and an interstitial in SiC they differed by 0.6 and 0.7 eV (19 and 66%). In 6 cases the energy at some charge differed by over 0.1 eV, so the other charges and the levels are less sure. On 67 bindings in 14 semiconductors, r²SCAN in VASP differed by 0.024 eV (2%) on average, and at most by 0.18 eV (43%), for Cu in InP. That leaves out five in which VASP ended in another spin state, and those in which it gave no value. In 58 tests of r²SCAN, PBEsol and RPBE on small cells, these settings gave forces within 0.5% of those at 600 eV with the default cores.", "charge": {"at_the_core": 0, "in_the_perfect_crystal": 0}, "binding_energy_eV": {"r²SCAN": 1.21, "HSE06": 1.21, "dielectric-dependent r²SCAN hybrid": 1.27}, "agreement": "All find attraction. They span 0.06 eV, or 5% of their mean size.", "by_charge": {"+2": {"r²SCAN at the core": "3 Zn at 1.87–1.95 Å, 0.0 μB, but not stable while the clean core is neutral, so the core itself may hold these carriers", "r²SCAN in the perfect crystal": "leaves holes in a band"}, "+1": {"r²SCAN at the core": "3 Zn at 1.87–1.95 Å, 1.0 μB, but not stable while the clean core is neutral, so the core itself may hold these carriers", "r²SCAN in the perfect crystal": "not calculated"}, "0": {"r²SCAN at the core": "3 Zn at 1.87–1.95 Å, 0.0 μB", "r²SCAN in the perfect crystal": "4 Zn at 2.09 Å, 0.0 μB", "binding_eV": {"r²SCAN": 1.21, "HSE06": 1.21}}, "−1": {"r²SCAN at the core": "3 Zn at 1.91–1.93 Å, 1.0 μB", "r²SCAN in the perfect crystal": "4 Zn at 2.05 Å, 1.0 μB", "binding_eV": {"r²SCAN": 1.24}}, "−2": {"r²SCAN at the core": "3 Zn at 1.89–1.91 Å, 0.0 μB", "r²SCAN in the perfect crystal": "3 Zn at 1.89–1.90 Å, 0.0 μB", "binding_eV": {"r²SCAN": 1.63, "HSE06": 1.71}}}, "charge_levels": {"about": "Transitions between the charges that count, in eV above the perfect crystal's valence edge, so with no shallow, hydrogen-like ones. HSE06 has only the charges that r²SCAN makes stable, or nearly so, in or near its gap, at the core or in the crystal. The core's are given only within the window in which the clean core stays neutral, as judged by the clean array's bands and by opening or forming a bond to trap two carriers, with like trials of one. Here it's narrowed by a deeper trap, which separate runs found by relaxing a guest's charged form without the guest.", "r²SCAN": {"crystal's_gap": 1.8, "in_the_perfect_crystal": {"0/−2": 1.52}, "window": [0.12, 1.45], "at_the_core": {"0/−2": 1.31}, "binding_eV_with_the_Fermi_level_at_the_window's_ends": [1.21, 1.49]}, "HSE06": {"crystal's_gap": 2.24, "in_the_perfect_crystal": {"0/−2": 1.93}, "window": [0.3, 1.84], "at_the_core": {"0/−2": 1.67}, "binding_eV_with_the_Fermi_level_at_the_window's_ends": [1.21, 1.54]}}, "by_place": {"about": "r²SCAN's binding at each unlike place that it relaxed, with the charge 0 there and in the perfect crystal.", "columns": ["x from the core's middle (Å)", "y", "the clean site's volume (% over the crystal's)", "nearest atoms", "binding (eV)"], "rows": [[0.9, -1.0, 9.9, "3 Zn at 1.87–1.95 Å", 1.21], [3.3, 2.5, 2.4, "3 Zn at 1.87–1.95 Å", 1.11], [4.5, -1.0, -2.1, "3 Zn at 1.92–1.93 Å", 1.01], [-0.8, 2.9, 0.7, "3 Zn at 1.90–1.95 Å", 0.48], [-11.1, 9.9, 0.2, "4 Zn at 2.09–2.10 Å", -0.02, "between the dislocations"]]}, "structures_in_r²SCAN": {"about": "Of the main states. Atoms are given in Å from the guest, with z along the line, and at the core y normal to {111}. The crystal's nearest neighbours are 2.65 Å apart. A Löwdin charge depends on its basis, and suits only a comparison of the two places.", "clean_core": {"period_ang": 4.32, "in_8.65_ang_of_line": {"rings_of_3_4_5_or_7_atoms": {}, "atoms_without_their_four_usual_neighbours": {"Te bonded to 3 Zn": 2, "Zn bonded to 3 Te": 2}}, "shortest_and_longest_bonds_ang": {"Zn–Te": [2.5, 2.8]}, "least_and_greatest_bond_angle_deg": [86, 134]}, "at_the_core": {"ang_from_the_core's_middle": 1.3, "clean_site's_Voronoi_volume_percent_over_the_crystal's": 9.9, "clean_site's_neighbours": {"Zn": 3}, "electron's_potential_energy_at_the_clean_site_over_the_far_atoms'_eV": 0.48, "nearest_atoms": "3 Zn at 1.87–1.95 Å", "ang_off_its_site": 0.77, "host_atoms_that_moved_over_0.3_bonds": 0, "Lowdin_charge_e": -1.26, "moment_added_to_the_cell_muB": 0.0, "atoms": ["O 0.00 0.00 0.00", "Zn -1.52 1.05 0.32", "Zn -0.14 -1.90 -0.35", "Zn 1.72 0.76 0.53", "Te -0.13 0.25 3.61", "Te 3.27 0.17 -1.68", "Te 1.01 -3.24 1.75", "Te -1.78 3.68 -0.21", "Te 0.94 -3.17 -2.47", "Te -4.05 0.34 0.73", "Te -2.68 -3.05 -0.90", "Te 1.88 3.56 1.28", "Te 3.41 0.18 2.54", "Zn 2.07 1.09 -3.82", "Zn -0.25 -2.35 3.89", "Zn 3.46 -2.43 -2.15", "Zn 0.69 4.64 -0.76"]}, "in_the_perfect_crystal": {"nearest_atoms": "4 Zn at 2.09 Å", "ang_off_its_site": 0.0, "host_atoms_that_moved_over_0.3_bonds": 0, "Lowdin_charge_e": -1.22, "moment_added_to_the_cell_muB": 0.0, "relaxation_volume_from_the_cell's_pressure_ang3": -45.5, "atoms": ["O 0.00 0.00 0.00", "Zn 0.00 -2.09 0.00", "Zn 1.97 0.70 0.00", "Zn -0.98 0.69 1.71", "Zn -0.98 0.69 -1.71", "Te -3.59 0.00 -2.09", "Te -3.59 0.00 2.09", "Te 1.19 -3.40 2.08", "Te -1.20 3.39 2.09", "Te -1.20 3.39 -2.09", "Te 3.60 0.01 -2.08", "Te 1.19 -3.40 -2.08", "Te 3.60 0.01 2.08", "Te -2.39 -3.40 0.00", "Te 2.41 3.39 0.00", "Te -0.01 0.01 4.18", "Te -0.01 0.01 -4.18"]}}, "run_times": ["r²SCAN relaxation of the host alone in the dipole's cell, with a search for lower electronic states, in our DFT code (576 atoms): 56 s on one H100.", "a search of a defect's sites and shapes, with the learned potential PET-MAD, 2 runs (576 atoms): 222 to 375 s each on 16 vCPUs (AMD EPYC 9755).", "r²SCAN relaxation of the defect in the dipole's cell, with a search for lower electronic states, in our DFT code, 22 runs (576 atoms): 56 to 185 s each on one H100.", "relaxations with a learned potential, and not DFT, 9 runs (576 atoms): 5 to 12 s each on one shared H100.", "r²SCAN relaxation of the host after the guest has left, in the dipole's cell, with a search for lower electronic states, in our DFT code, 10 runs (576 atoms): 60 to 87 s each on one H100.", "HSE06 single point of the defect in the dipole's cell, with a search for lower electronic states, in our DFT code, 4 runs (576 atoms): 142 to 151 s each on one H100.", "HSE06 single point of the host alone in the dipole's cell, with a search for lower electronic states, in our DFT code (576 atoms): 124 s on one H100.", "r²SCAN relaxation of carriers that the clean core traps, in the dipole's cell, with a search for lower electronic states, in our DFT code, 8 runs (576 atoms): 65 to 171 s each on one H100.", "HSE06 single point of carriers that the clean core traps, in the dipole's cell, with a search for lower electronic states, in our DFT code (576 atoms): 128 s on one H100.", "dielectric-dependent r²SCAN hybrid single point of the defect in the dipole's cell, with a search for lower electronic states, in our DFT code (576 atoms): 209 s on one H100.", "dielectric-dependent r²SCAN hybrid single point of the host alone in the dipole's cell, with a search for lower electronic states, in our DFT code (576 atoms): 191 s on one H100.", "r²SCAN relaxation of the host alone in the perfect supercell, with a search for lower electronic states, in our DFT code (576 atoms): 49 s on one H100.", "r²SCAN relaxation of the defect in the perfect supercell, with a search for lower electronic states, in our DFT code, 11 runs (576 atoms): 54 to 207 s each on one H100.", "HSE06 single point of the defect in the perfect supercell, with a search for lower electronic states, in our DFT code, 3 runs (576 atoms): 135 to 149 s each on one H100.", "HSE06 single point of the host alone in the perfect supercell, with a search for lower electronic states, in our DFT code (576 atoms): 127 s on one H100.", "dielectric-dependent r²SCAN hybrid single point of the defect in the perfect supercell, with a search for lower electronic states, in our DFT code (576 atoms): 179 s on one H100.", "dielectric-dependent r²SCAN hybrid single point of the host alone in the perfect supercell, with a search for lower electronic states, in our DFT code (576 atoms): 191 s on one H100."]}